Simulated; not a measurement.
{"material": "bilayer GaNH₃F₃", "family": "bilayers of layered halides, oxides and other crystals", "design": {"layer": "GaNH3F3"}, "joint": "bilayer GaNH₃F₃", "method": "Two layers in vacuum, at 0 K, with their atoms and lattice relaxed in r²SCAN+rVV10 (PAW, 500 eV, and 700 eV for the lattice). They are also pressed up to 1.2 Å closer and relaxed again, and the lower minimum is kept. Stiffnesses are those between the layers' centres of mass, with each plane of atoms free to move as a whole, and that for shear is the mean of two directions. The parted layers keep the joint's lattice. Where a crystal has two unlike gaps that alternate, only one is calculated. What is given for one layer is the bottom one's, and the top one may differ. A gap under 0.05 eV is given as 0. None is given unless r²SCAN+rVV10's runs agree in each atom's moment and in the direct gap at the zone's centre, and HSE06 keeps the atoms' spins. Nothing outside screens the layers' dipole, so a thick crystal's joint may differ. No other stacking, magnetic order or charge-density wave is sought. The band gaps weren't checked against measurements.", "check_against_measurements": {"summary": "The gap was compared with those of 43 bulk crystals (Crystallography Open Database), 36 of them with halogens outermost. On the 40 that gave a value it was 0.02 Å too wide on average, and 0.11 Å off in a change between two of them, against 1.0 Å for predicting none. Only three had gaps under 2 Å, which came out about 0.16 Å too narrow, and without them the error is 0.09 Å against 0.46. All but one had at most 8 atoms in a layer's cell, as only half of the list does. The comparison leaves out hydroxides, which are unchecked, and five layers with pnictogens outermost that had been compared earlier, one of which was 1.1 Å wider than its bulk crystal. The stiffnesses were compared with 13 crystals' each, nearly all from a bulk crystal's elastic constants or vibrations, which needn't be a bilayer's. A change in the shear stiffness was off by a factor of 2.3, against 2.7 for predicting none, and one in the normal stiffness by a factor of 2.6, which is no better than predicting none. Without that same pnictogen the factors are 1.5 and 1.9. The work of separation is unchecked.", "properties": {"gap between the layers": {"bar": "met", "least_change_taken_as_resolved": "0.35 Å"}}, "failed": {"normal stiffness": "an error in a change of 0.96 in the logarithm, against a bar of 0.25 and 0.88 for predicting no change"}}, "caution": "Some of these results are doubtful; see the notes after them.", "start": "The layers began as they lie in a measured crystal, of space group 39 (the Crystallography Open Database's entry 1521862; Roos and Meyer, Zeitschrift für anorganische und allgemeine Chemie 625, 1129, 1999). Their gap began at 0.83 Å. Once relaxed, they were pressed 1.2 Å closer and relaxed again, which led to the same energy, within 0.002 J/m².", "spins": "The calculation has no spin polarisation.", "k_mesh": [12, 10], "values": {"normal_stiffness_GPa_per_nm": 76.3, "breathing_mode_per_cm": 49.1, "breathing_mode_share_of_rigid_motion": 1.0, "shear_stiffness_GPa_per_nm": 21.3, "shear_modes_per_cm": [6.4, 36.1], "gap_between_outermost_nuclei_angstrom": 1.514, "nearest_atoms": "H–F", "nearest_distance_angstrom": 2.47, "work_of_separation_J_per_m2": 0.441, "rigid_pull_angstrom_and_J_per_m2": [[-0.3605, 0.0803], [-0.1805, 0.0164], [-0.0005, 0.0], [0.1795, 0.011], [0.3595, 0.0368], [0.5395, 0.0693], [0.7195, 0.1037], [0.8995, 0.1373], [1.0795, 0.1689]], "one_layer_as_it_lies_in_the_joint": {"method": "HSE06 plus r²SCAN+rVV10's spin–orbit shift", "band_gap_eV": 2.5}, "bilayer": {"method": "HSE06 plus r²SCAN+rVV10's spin–orbit shift", "band_gap_eV": 0}}, "structure_before_relaxing": {"lattice_angstrom": [[5.446, 0.0, 0.0], [0.0, 5.446, 0.0], [0.0, 0.0, 25.92]], "symbols": ["Ga", "F", "N", "H", "Ga", "F", "F", "H", "F", "H", "F", "H", "H", "F", "H", "N", "Ga", "F", "N", "H", "Ga", "F", "F", "H", "F", "H", "F", "H", "H", "F", "H", "N"], "positions_angstrom": [[4.082, 1.362, 10.367], [0.0, 2.723, 10.215], [4.188, 1.362, 12.21], [5.092, 1.362, 12.477], [1.364, 4.085, 10.367], [2.723, 0.0, 10.411], [3.941, 1.362, 8.441], [3.976, 0.703, 12.546], [0.0, 0.0, 10.215], [3.976, 2.02, 12.546], [2.723, 2.723, 10.411], [0.354, 4.085, 12.477], [1.47, 3.426, 12.546], [1.505, 4.085, 8.441], [1.47, 4.743, 12.546], [1.258, 4.085, 12.21], [4.082, 4.085, 15.3], [0.0, 0.0, 15.148], [4.188, 4.085, 17.143], [5.092, 4.085, 17.41], [1.364, 1.362, 15.3], [2.723, 2.723, 15.344], [3.941, 4.085, 13.374], [3.976, 3.426, 17.479], [0.0, 2.723, 15.148], [3.976, 4.743, 17.479], [2.723, 0.0, 15.344], [0.354, 1.362, 17.41], [1.47, 0.703, 17.479], [1.505, 1.362, 13.374], [1.47, 2.02, 17.479], [1.258, 1.362, 17.143]], "layer": [0, 0, 0, 0, 0, 0, 0, 0, 0, 0, 0, 0, 0, 0, 0, 0, 1, 1, 1, 1, 1, 1, 1, 1, 1, 1, 1, 1, 1, 1, 1, 1]}, "structure": {"lattice_angstrom": [[4.7069, 0.0, 0.0], [0.0, 5.6999, 0.0], [0.0, 0.0, 25.92]], "symbols": ["Ga", "F", "N", "H", "Ga", "F", "F", "H", "F", "H", "F", "H", "H", "F", "H", "N", "Ga", "F", "N", "H", "Ga", "F", "F", "H", "F", "H", "F", "H", "H", "F", "H", "N"], "positions_angstrom": [[3.482, 1.425, 9.802], [0.0, 2.85, 9.42], [4.307, 1.425, 11.699], [5.324, 1.425, 11.635], [1.225, 4.275, 9.802], [2.353, 0.0, 10.717], [2.459, 1.425, 8.385], [3.945, 0.617, 12.187], [0.0, 0.0, 9.42], [3.945, 2.233, 12.187], [2.353, 2.85, 10.717], [-0.617, 4.275, 11.635], [0.762, 3.467, 12.187], [2.248, 4.275, 8.385], [0.762, 5.082, 12.187], [0.4, 4.275, 11.699], [3.473, 4.275, 15.16], [0.0, 0.0, 14.77], [4.319, 4.275, 17.048], [5.337, 4.275, 16.97], [1.234, 1.425, 15.16], [2.353, 2.85, 16.083], [2.537, 4.275, 13.701], [3.982, 3.467, 17.556], [0.0, 2.85, 14.77], [3.982, 5.083, 17.556], [2.353, 0.0, 16.083], [-0.63, 1.425, 16.97], [0.725, 0.617, 17.556], [2.17, 1.425, 13.701], [0.725, 2.233, 17.556], [0.388, 1.425, 17.048]], "layer": [0, 0, 0, 0, 0, 0, 0, 0, 0, 0, 0, 0, 0, 0, 0, 0, 1, 1, 1, 1, 1, 1, 1, 1, 1, 1, 1, 1, 1, 1, 1, 1]}, "notes_on_the_results": {"warnings": ["The layers are polar. In r²SCAN+rVV10 their own field steps the vacuum level by 8.23 eV across one layer, and by 8.61 eV across the bilayer. Such a field shifts the levels on one side against those on the other, and so can narrow a band gap far below that of a thick crystal.", "In r²SCAN+rVV10, with no spin–orbit coupling, the bilayer has no gap. With 0.1 eV of smearing some electrons can then cross from one layer to the other. The joint's energies include that, which depends on the functional's gap."]}, "run_times": ["r²SCAN+rVV10 relaxation of the lattice in the DFT code, 3 runs (32 atoms): 82 to 1,071 s each on 16 vCPUs (AMD EPYC).", "r²SCAN+rVV10 relaxation, with the dipole correction (32 atoms): 90 s on 16 vCPUs (AMD EPYC).", "r²SCAN+rVV10 relaxation, with the dipole correction, 2 runs (16 atoms): 505 to 1,156 s each on 8 vCPUs (Intel Xeon).", "r²SCAN+rVV10 single points, with the dipole correction, 16 runs (32 atoms): 71 to 550 s each on 16 vCPUs (AMD EPYC, Intel Xeon).", "r²SCAN+rVV10, also with spin–orbit coupling, and HSE06 band edges (16 atoms): 95 s on 32 vCPUs (Intel Xeon).", "r²SCAN+rVV10, also with spin–orbit coupling, and HSE06 band edges (32 atoms): 307 s on 60 vCPUs (Intel Xeon)."]}